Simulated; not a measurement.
{"formula": "CePd2Ga2", "space_group": "P4/nmm", "property": "plasma frequency and Fermi velocity", "method": {"name": "r²SCAN", "program": "The DFT code and BoltzTraP2 26.3.1", "known_error": "In our tests on 28 metals, its plasma frequencies missed the measured ones by 13% in the median and were mostly too high, most of all in the magnets Fe and FeSn, at 1.7 and 2.6 times the measured."}, "notes": ["BoltzTraP2 interpolated the bands from 952 irreducible k-points. The sums over the Fermi surface are at 300 K, without spin–orbit coupling. The plasma frequency is Drude's, unscreened. All electrons are taken to have one mean free path λ, which isn't calculated. Correlations that make electrons heavier are left out.", "These are the figures of the magnetic order that is given, and can change much with that order.", "Where Ce's 4f states lie at the Fermi level, their correlation can make the real velocity and plasma frequency far lower.", "The remaining notes are on the crystal's structure and ground state.", "r²SCAN leaves the 4f electron of trivalent Ce at the Fermi level, which can make an insulator a metal. A partly filled 4f shell has several states in r²SCAN, and a calculation can end in one that is up to 0.1 eV per atom above the lowest.", "r²SCAN can give a metal moments that are too large, or that the real one lacks, and can choose the wrong order."], "caution": "The crystal's structure or ground state is in some doubt; see the notes after the results.", "structure": {"origin_choice": 2, "cell": {"a": 4.349, "c": 10.18}, "sites": [["Ce", "2c", 0.25, 0.25, 0.2525], ["Pd", "2a", 0.75, 0.25, 0], ["Pd", "2c", 0.25, 0.25, 0.63], ["Ga", "2b", 0.75, 0.25, 0.5], ["Ga", "2c", 0.25, 0.25, 0.8742]], "relaxed_in": "r²SCAN", "starting_structure": "a calculated one from the Materials Project"}, "values": {"plasma_frequency_eV": 4.0, "rms_fermi_velocity_1e5_m_per_s": 4.08, "resistivity_times_mean_free_path_1e-16_ohm_m2": 13.2, "lowest_plasma_frequency_eV": 2.54, "highest_plasma_frequency_eV": 4.56, "resistivity_times_mean_free_path_along_best_axis_1e-16_ohm_m2": 10.0, "resistivity_times_mean_free_path_along_worst_axis_1e-16_ohm_m2": 35.7}, "ground_state": {"method": "r²SCAN", "program": "dft", "energy_above_hull_meV_per_atom": 7, "magnetic_order": "antiferromagnetic", "kind_of_order_is_decided_in_this_method": false}, "notes_on_the_results": {"notes": ["The plasma frequency is 4.56 eV in the ab plane and 2.54 along c, with a root mean square of 4.00. On their own k-mesh, these sums have 0.71 states per eV and atom at the Fermi level.", "The resistivity times λ is 10.0 × 10⁻¹⁶ Ω m² in the ab plane and 35.7 along c, with a harmonic mean of 13.2.", "The remaining notes are on the crystal's structure and ground state.", "The crystal lies 7 meV per atom above another structure of this formula, one from the Materials Project in space group P4/nmm, which starts out like this one and relaxes to a lower minimum.", "The magnetic order is undecided, since the lowest states are too close to rank with confidence."]}, "run_times": {"this_property": ["r²SCAN single point with band energies, 12 runs (20 atoms, 256 k-points, spin-polarised): from 91 s (bands at 40 k-points) to 10 min (bands at 320 k-points) on 16 vCPUs (AMD EPYC), summing to 67 min.", "BoltzTraP2, band interpolation and Boltzmann transport, 5 runs (20 atoms, 44 bands): from 6 s (156 irreducible k-points) to 14 s (952 irreducible k-points) on 4 vCPUs, summing to 44 s.", "Together these used 18 vCPU-hours."]}}